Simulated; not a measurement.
{"formula": "MgAl4O7", "space_group": "C2/c", "property": "band gap under pressure", "method": {"name": "r²SCAN, from cells of slightly less and more volume with the shape and atoms relaxed, at 0 K", "program": "dft", "known_error": "In our tests of r²SCAN on nine mostly stiff crystals without moments, the gap's dE/d ln V was on average 1.0 eV from the measured one and its dE/dP 7 meV per GPa, though a soft crystal's error per GPa can be many times that."}, "notes": ["The remaining notes are on the crystal's structure and ground state.", "The gap in r²SCAN is typically 20 to 30% too narrow, by our tests."], "structure": {"cell": {"a": 12.331, "b": 8.648, "c": 5.273, "beta": 105.94}, "sites": [["Mg", "4e", 0, 0.2132, 0.25], ["Al", "8f", 0.1203, 0.4377, 0.7106], ["Al", "8f", 0.1509, 0.0832, 0.8284], ["O", "4e", 0, 0.4599, 0.25], ["O", "8f", 0.1067, 0.2442, 0.6259], ["O", "8f", 0.1078, 0.0786, 0.12], ["O", "8f", 0.1988, 0.4428, 0.0522]], "relaxed_in": "r²SCAN", "starting_structure": "a guess, made by putting other elements into another crystal's structure, and relaxing or resizing it with learned potentials"}, "values": {"gap_slope_with_pressure_meV_per_GPa": 41.5, "gap_slope_with_log_volume_eV": -5.82, "least_direct_gap_slope_with_log_volume_eV": -5.82, "hydrostatic_bulk_modulus_GPa": 140}, "ground_state": {"method": "r²SCAN", "program": "dft", "energy_above_hull_meV_per_atom": 54, "band_gap_eV": 5.12, "magnetic_order": "none"}, "notes_on_the_results": {"notes": ["With 2% less and more volume (steps of 0.02 in ln V), and the shape and atoms relaxed, the pressure changes by +2.91 and −2.70 GPa, which is a bulk modulus of 140 GPa. Each 1% of volume changes a by 0.39%, b by 0.30% and c by 0.30%, and the angles too.", "The r²SCAN gap changes by +116 meV when squeezed and by −116 meV when stretched, so dE/d ln V is −5.82 eV and dE/dP is 41.5 meV per GPa.", "The gap stays direct, so the least direct gap has nearly the same slope."]}, "run_times": {"this_property": ["r²SCAN relaxation in a fixed cell, 7 runs (24 atoms, 147 k-points): from 16 s (3 steps) to 23 s (5 steps) on 16 vCPUs, summing to 2.3 min.", "r²SCAN single point with band energies, 3 runs (24 atoms, 36 k-points, bands at 58 k-points): 5 to 8 s each on 16 vCPUs (AMD EPYC), summing to 20 s.", "Together these used 42 vCPU-minutes."]}}